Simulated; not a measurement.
{"formula": "SrLaNb2O8", "space_group": "I-4", "property": "magnetocrystalline anisotropy and orbital moments", "method": {"name": "r²SCAN with spin–orbit coupling, by second variation with a local stand-in for r²SCAN's exchange–correlation kernel in the spins' response", "program": "dft", "known_error": "On 20 ferromagnetic metals in our tests, given their measured structures and orders, it had the measured easy direction for 15 and the anisotropy constant within a factor of two for 10, but another order can reverse its sign."}, "notes": ["These values belong to the calculated collinear order, which may well not be the real one, and another order would have others.", "The finest k-mesh has 1,960 points, with 102 empty bands and a smearing of 0.1 eV.", "An element's sites are numbered as they come in the structure.", "The remaining notes are on the crystal's structure and ground state.", "r²SCAN can give a metal moments that are too large, or that the real one lacks, and can choose the wrong order."], "caution": "The crystal's structure or ground state is in some doubt; see the notes after the results.", "structure": {"cell": {"a": 5.439, "c": 11.588}, "sites": [["Sr", "2a", 0, 0, 0], ["La", "2c", 0, 0.5, 0.25], ["Nb", "2b", 0, 0, 0.5], ["Nb", "2d", 0, 0.5, 0.75], ["O", "8g", 0.1598, 0.2361, 0.4104], ["O", "8g", 0.1688, 0.7356, 0.836]], "relaxed_in": "r²SCAN", "starting_structure": "a calculated one from the Alexandria database"}, "values": {"anisotropy_constant_MJ_per_m3": null}, "ground_state": {"method": "r²SCAN", "program": "dft", "energy_above_hull_meV_per_atom": 119, "magnetic_order": "ferromagnetic", "kind_of_order_is_decided_in_this_method": false}, "notes_on_the_results": {"notes": ["None of the figures below is given as a value, since it is an oxide or a halide that comes out as a metal, which is often false and then spoils the anisotropy.", "Spin–orbit coupling is added to the collinear state by second variation. In r²SCAN the spin moments within atomic spheres are O1 0.12, O2 0.12 μB. The net spin moment gives μ₀M = 0.07 T.", "The spins come out lying in the plane at right angles to c. Along c they cost 0.0133 meV per magnetic atom more, so K = −0.099 MJ/m³, to within about 0.037 from the k-points and their smearing.", "Orbital moments within atomic spheres are all under 0.002 μB.", "The remaining notes are on the crystal's structure and ground state.", "The magnetic order is undecided, since a rougher run with opposed spins, which are slight within the atomic spheres, ended near or below parallel spins and wasn't followed up.", "The ground state's Fermi level lies about 0.2 eV below a gap of about 4.6 eV, with 1 hole between them for every 12 atoms. The crystal's carriers and moments are those of holes in its anions' p bands. A functional without exact exchange spreads such holes too far, and so can a hybrid on the same symmetric structure. A real crystal would probably trap them, on single anions or in bonds between two, and not be a magnetic metal."]}, "run_times": {"this_property": ["r²SCAN single point with force-theorem magnetic anisotropy, 2 runs (12 atoms, 245 k-points, spin-polarised): 68 s and 4.0 min (1,960-point k-mesh for the non-self-consistent bands) on 16 vCPUs (Intel Xeon).", "pymatgen, Ewald sums of magnetic dipoles: 1 s on 4 vCPUs (AMD EPYC).", "Together these used 82 vCPU-minutes."]}}